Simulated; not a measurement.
{"formula": "C16H17CuNO4S", "space_group": "P-1", "property": "orbital make-up of the electronic states", "method": {"name": "r²SCAN+rVV10, with Löwdin's projections of the states", "program": "our DFT code", "known_error": "In our tests on 61 crystals, our DFT code and VASP agreed within 0.05 eV on a centre and 1 point on a share nine times in ten, but another choice of orbitals often changes a share by 10 to 60% of itself, and typically moves a centre by 0.1 eV, or by 0.3 for an early metal's d and 0.7 for a metal's p."}, "notes": ["Our DFT code projects the states on free atoms' orbitals, made orthogonal by Löwdin's method, and our own script averages over energy, so counts and shares are approximate.", "A shell's centre is the mean energy of the middle 80% of its filled states, over all its element's atoms, and its marks are the means around their 10% and 90% points. Its count includes its share of the bonds, so a formally empty shell has one too.", "What a shell has below the lowest energy that is counted, as in the 2s bands of N, O and F, is left out, so its count can be short.", "Energies are from the valence-band top, and states are counted down to −12 eV. A shell may have gaps between its marks, so its centre is a mean and needn't be a level. Weight in a distant band can pull a mark far out, and the centre too.", "The shares of the highest filled and the lowest empty state are means over any states that are degenerate with them. Those within 0.3 eV can differ, since a flatter band nearby can outweigh that state.", "The rest of the states lies in shells that aren't named, such as most elements' outer s, or in no orbital, as between the atoms. Most metals' empty p shells aren't projected on, so their neighbours' counts and shares take in part of that weight.", "The remaining notes are on the crystal's structure and ground state.", "r²SCAN binds monovalent Cu in oxides too weakly against divalent Cu and the metal, by about 0.1 eV for each Cu atom in our test against measurement. So it makes Cu₂O unstable against CuO and Cu, though the real one is stable.", "Without a U, the gap in r²SCAN+rVV10 of a compound with moments on an open d shell can be several times too narrow.", "r²SCAN+rVV10 can choose the wrong magnetic order, or give one to a crystal that really has none."], "structure": {"cell": {"a": 7.66, "b": 7.861, "c": 13.623, "alpha": 102.06, "beta": 102.66, "gamma": 92.96}, "sites": [["N", "2i", 0.145, 0.224, 0.3246], ["H", "2i", 0.0115, 0.0603, 0.9035], ["H", "2i", 0.0033, 0.6525, 0.5779], ["H", "2i", 0.0772, 0.86, 0.4044], ["H", "2i", 0.1401, 0.2532, 0.0639], ["H", "2i", 0.1376, 0.4722, 0.2245], ["H", "2i", 0.2708, 0.2354, 0.7147], ["H", "2i", 0.2864, 0.9972, 0.4381], ["H", "2i", 0.1648, 0.4296, 0.7303], ["H", "2i", 0.2216, 0.7811, 0.2401], ["H", "2i", 0.2443, 0.3495, 0.9227], ["H", "2i", 0.1769, 0.9722, 0.5343], ["H", "2i", 0.3038, 0.0006, 0.8575], ["H", "2i", 0.2993, 0.7926, 0.6897], ["H", "2i", 0.3314, 0.6627, 0.9377], ["H", "2i", 0.3898, 0.4292, 0.8024], ["H", "2i", 0.4064, 0.0254, 0.2742], ["H", "2i", 0.398, 0.2116, 0.223], ["Cu", "2i", 0.3775, 0.3936, 0.4337], ["C", "2i", 0.0155, 0.9719, 0.8317], ["C", "2i", 0.0119, 0.7446, 0.6507], ["C", "2i", 0.1438, 0.111, 0.2355], ["C", "2i", 0.1763, 0.8228, 0.7134], ["C", "2i", 0.1777, 0.9382, 0.8059], ["C", "2i", 0.1822, 0.3901, 0.0717], ["C", "2i", 0.178, 0.5123, 0.1607], ["C", "2i", 0.2036, 0.9033, 0.4617], ["C", "2i", 0.227, 0.6885, 0.1701], ["C", "2i", 0.2393, 0.4444, 0.9921], ["C", "2i", 0.2941, 0.3776, 0.7288], ["C", "2i", 0.28, 0.7434, 0.089], ["C", "2i", 0.2882, 0.62, 1.0002], ["C", "2i", 0.3086, 0.7517, 0.4791], ["C", "2i", 0.3269, 0.0834, 0.2149], ["C", "2i", 0.3632, 0.4267, 0.6421], ["O", "2i", 0.2425, 0.6005, 0.4274], ["O", "2i", 0.2822, 0.3517, 0.5511], ["O", "2i", 0.4584, 0.7873, 0.5447], ["O", "2i", 0.4977, 0.5404, 0.6668], ["S", "2i", 0.3347, 0.9636, 0.0885]], "relaxed_in": "r²SCAN+rVV10", "starting_structure": "a measured one from the Crystallography Open Database"}, "values": {"filled_shells": {"N 2p": {"electrons_per_atom": 3.6, "centre_eV": -4.65, "lower_mark_eV": -9.7, "upper_mark_eV": -1.5}, "H 1s": {"electrons_per_atom": 0.7, "centre_eV": -5.87, "lower_mark_eV": -9.5, "upper_mark_eV": -3.5}, "Cu 3d": {"electrons_per_atom": 9.2, "centre_eV": -2.28, "lower_mark_eV": -4.6, "upper_mark_eV": -0.7}, "C 2p": {"electrons_per_atom": 2.7, "centre_eV": -5.28, "lower_mark_eV": -9.1, "upper_mark_eV": -1.8}, "O 2p": {"electrons_per_atom": 4.7, "centre_eV": -4.29, "lower_mark_eV": -8.2, "upper_mark_eV": -1.5}, "S 3p": {"electrons_per_atom": 3.9, "centre_eV": -2.99, "lower_mark_eV": -6.9, "upper_mark_eV": -0.2}}, "shares_within_0.3_eV_of_the_valence_band_top_percent": {"Cu 3d": 29, "C 2p": 29, "S 3p": 26, "N 2p": 6, "O 2p": 5, "H 1s": 1, "the rest": 4}, "shares_within_0.3_eV_of_the_conduction_band_bottom_percent": {"Cu 3d": 61, "O 2p": 30, "C 2p": 4, "H 1s": 1, "the rest": 5}, "shares_of_the_highest_filled_state_percent": {"C 2p": 29, "Cu 3d": 28, "S 3p": 26, "N 2p": 7, "O 2p": 4, "H 1s": 1, "the rest": 4}, "shares_of_the_lowest_empty_state_percent": {"Cu 3d": 61, "O 2p": 29, "C 2p": 4, "H 1s": 1, "the rest": 5}}, "ground_state": {"method": "r²SCAN+rVV10", "program": "our DFT code", "energy_above_hull_meV_per_atom": 182, "magnetic_order": "antiferromagnetic"}, "notes_on_the_results": {"notes": ["The remaining notes are on the crystal's structure and ground state.", "Its volume ends 5% smaller than in the measured structure from which it began. The calculation leaves out thermal and zero-point expansion."]}, "run_times": {"this_property": ["Our DFT code, r²SCAN+rVV10 single point with density of states (80 atoms, 48 k-points, 320-point k-mesh for the density of states, spin-polarised): 37 min on 16 vCPUs (Intel Xeon)."]}}